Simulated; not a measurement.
{"material": "amorphous La₉₀Al₁₀ oxynitride with 20% N", "family": "amorphous high-κ oxides", "design": {"base": "La", "second": "Al", "second_percent": 10, "third": null, "third_percent": 0, "fourth": null, "fourth_percent": 0, "nitrogen": 20}, "nominal_atomic_percent": {"Al": 4.23, "La": 38.08, "N": 11.54, "O": 46.15}, "method": "One cell of this glass, which learned potentials quenched from the melt and DFT then relaxed. One cell's values scatter about the glass's. Springs kept the hot anions from pairing. So fast a quench leaves more disorder than a real glass has, and the composition may really crystallise or unmix. VASP then calculated the cells in r²SCAN+rVV10 at one k-point, without spin. A cell counts as relaxed if no force is over 0.15 eV/Å. A learned potential proposes how the ions follow a strain or a field, and directions in which it slides are pinned. That can leave one cell's modulus a fifth too high. The moduli are Voigt's averages, an upper bound. Neighbours are counted within 1.32 times the cation's usual distance to its three nearest anions, and their means are over the cations. The mean bond length averages each kind of bond's median. The formation energy is from the elements' crystals and molecules, whose runs had their own cutoff and k-meshes, with no correction. The electrons' responses are plain r²SCAN's. The spectrum is of independent electrons on a finer mesh, with the empty bands raised by HSE06's shift. Tauc's line is fitted where α is 30,000 to 200,000 per cm, and no gap is given where it ends well below the cells' lowest transitions. The index is at 633 nm, from ε∞ in a finite field, with that spectrum's dispersion.", "check_against_measurements": {"summary": "Against measurements on dense films and bulk glasses of oxides and oxynitrides, this method's mean error, and its root-mean-square error in a change, were: density 1% low and 5% (45 cases); Young's modulus 18% low and 21% (29 cases); index 1% high and 3% (34 cases); dielectric constant κ 3% low and 37% (76 cases); Tauc gap 13% low and 23% (31 cases, and 1 with no value). Over amorphous materials of all sorts, they were 1% high and 2% for 50 bond lengths, and 1% high and 13% for 53 coordination numbers. No formation energy or thermal conductivity was compared.", "properties": {"density": {"bar": "met", "least_change_taken_as_resolved": "12%"}, "Young's modulus": {"bar": "missed, with an error in a change of 21% (23% among films), against a bar of 11% and 64% for predicting no change", "least_change_taken_as_resolved": "26%"}, "refractive index": {"bar": "missed, with an error in a change of 4.1% among films, against a bar of 3.5% and 19% for predicting no change", "least_change_taken_as_resolved": "7%"}, "dielectric constant κ": {"bar": "missed, with an error in a change of 37% (45% among films), against a bar of 15% and 90% for predicting no change", "least_change_taken_as_resolved": "57%"}, "Tauc gap": {"bar": "missed, with an error in a change of 23%, against a bar of 9% and 39% for predicting no change", "least_change_taken_as_resolved": "26%"}, "mean bond length": {"bar": "missed, with an error in a change of 2.7% among films, against a bar of 2% and 22% for predicting no change", "least_change_taken_as_resolved": "4%"}, "mean coordination number": {"bar": "missed, with an error in a change of 13% (15% among films), against a bar of 10% and 69% for predicting no change", "least_change_taken_as_resolved": "17%"}}}, "known_limit": "In the comparison with measurements, five of nine films with much La or Zr had a calculated κ of 1.6 to 1.8 times the measured one, though two of LaLuO₃ had a third too little. So a rise in κ that comes from adding either may not be real.", "atoms_in_the_cell": {"Al": 4, "La": 37, "N": 11, "O": 45}, "density_g_per_cm3": 5.826, "youngs_modulus_gpa": 69.02, "mean_coordination": 5.488, "mean_bond_length_angstrom": 2.407, "formation_energy_ev_per_atom": -3.101, "static_dielectric_constant": 23.741, "refractive_index": 2.196, "tauc_gap_ev": 3.104, "bulk_modulus_gpa": 61.741, "shear_modulus_gpa": 26.269, "electronic_dielectric_constant": 4.557, "hse06_gap_between_levels_at_gamma_ev": 2.686, "failures": [], "structure_from_the_learned_potential": {"cubic_cell_side_angstrom": 12.025, "positions_angstrom": {"Al": [[6.171, 5.759, 5.488], [11.909, 4.477, 7.423], [2.143, 4.892, 9.727], [0.251, 11.57, 1.558]], "La": [[10.466, 9.414, 2.466], [8.805, 0.137, 6.317], [11.986, 1.501, 8.278], [4.454, 11.607, 8.881], [6.498, 5.655, 11.315], [4.967, 4.383, 2.189], [11.562, 2.02, 4.612], [6.809, 2.153, 8.561], [1.55, 7.488, 8.178], [12.023, 7.906, 11.549], [8.356, 0.009, 2.682], [3.4, 2.455, 11.267], [6.445, 2.703, 4.856], [11.138, 2.207, 1.192], [9.272, 11.87, 10.713], [4.986, 11.478, 5.28], [9.912, 4.231, 10.509], [10.813, 9.957, 8.139], [7.077, 8.846, 8.373], [9.332, 5.801, 1.911], [1.439, 11.205, 10.666], [4.758, 5.678, 8.278], [8.72, 4.793, 6.964], [2.771, 4.979, 5.054], [1.061, 10.895, 5.211], [8.217, 8.733, 4.936], [8.156, 8.777, 11.977], [1.322, 5.008, 1.413], [5.905, 7.956, 2.482], [11.839, 7.123, 4.957], [3.162, 2.231, 7.015], [5.1, 11.238, 0.387], [4.423, 8.283, 5.797], [2.198, 8.565, 2.612], [7.121, 2.275, 0.242], [3.834, 7.986, 11.396], [2.6, 1.591, 2.857]], "N": [[0.922, 3.344, 6.41], [1.616, 6.348, 3.56], [3.048, 6.514, 9.764], [6.663, 7.058, 6.753], [0.558, 0.148, 3.262], [10.106, 7.756, 0.716], [3.172, 6.565, 6.773], [5.316, 1.167, 7.021], [3.678, 10.351, 10.731], [11.218, 0.238, 6.491], [2.308, 0.76, 8.88]], "O": [[6.096, 9.341, 4.449], [6.317, 7.862, 10.421], [9.848, 7.39, 3.76], [7.467, 6.833, 1.115], [11.034, 4.639, 0.653], [5.534, 1.127, 10.422], [3.056, 3.521, 1.421], [0.997, 0.747, 0.457], [9.041, 9.54, 9.906], [2.898, 0.573, 5.192], [5.081, 6.33, 4.183], [10.876, 5.666, 6.588], [5.35, 4.398, 6.382], [0.585, 9.898, 0.96], [1.597, 4.036, 11.144], [4.359, 9.267, 1.515], [5.374, 3.702, 11.827], [0.195, 8.836, 6.662], [0.482, 9.113, 9.67], [11.334, 11.74, 9.63], [7.744, 4.497, 9.203], [0.637, 3.109, 2.83], [8.309, 0.411, 8.657], [6.626, 2.669, 2.384], [7.919, 9.49, 2.163], [7.5, 11.856, 0.371], [4.01, 0.929, 1.111], [4.825, 6.399, 0.931], [7.023, 0.421, 4.564], [10.48, 11.663, 1.169], [0.286, 9.088, 3.791], [8.707, 9.753, 6.95], [3.407, 3.803, 8.994], [9.785, 1.953, 3.032], [5.235, 9.958, 7.305], [9.58, 2.135, 11.269], [1.819, 7.28, 0.625], [0.67, 5.355, 8.779], [8.159, 2.571, 6.551], [7.572, 4.929, 4.808], [8.243, 4.428, 0.125], [4.055, 3.193, 4.1], [3.088, 9.715, 4.604], [9.344, 10.684, 4.285], [10.624, 3.567, 8.329]]}}, "structure_relaxed_by_dft": {"cubic_cell_side_angstrom": 12.038, "positions_angstrom": {"Al": [[6.292, 5.769, 5.471], [11.937, 4.537, 7.453], [2.184, 4.936, 9.701], [0.2, 11.598, 1.556]], "La": [[10.485, 9.393, 2.474], [8.812, 0.099, 6.312], [11.967, 1.509, 8.331], [4.427, 11.602, 8.894], [6.503, 5.665, 11.328], [4.945, 4.413, 2.198], [11.529, 2.041, 4.675], [6.801, 2.125, 8.545], [1.687, 7.569, 8.182], [12.018, 7.872, 11.499], [8.324, 11.983, 2.684], [3.386, 2.482, 11.279], [6.508, 2.708, 4.827], [11.088, 2.209, 1.264], [9.272, 11.87, 10.748], [4.954, 11.483, 5.298], [9.903, 4.222, 10.553], [10.849, 9.971, 8.168], [7.054, 8.883, 8.365], [9.332, 5.807, 1.921], [1.423, 11.218, 10.713], [4.829, 5.645, 8.261], [8.744, 4.761, 6.99], [2.697, 4.943, 5.048], [1.043, 10.914, 5.202], [8.226, 8.679, 4.977], [8.184, 8.769, 11.974], [1.302, 5.03, 1.395], [5.936, 7.995, 2.471], [11.881, 7.156, 4.984], [3.136, 2.218, 7.013], [5.078, 11.271, 0.372], [4.43, 8.231, 5.721], [2.186, 8.613, 2.568], [7.102, 2.288, 0.239], [3.85, 8.0, 11.413], [2.543, 1.619, 2.869]], "N": [[0.915, 3.393, 6.417], [1.66, 6.391, 3.551], [3.151, 6.525, 9.749], [6.709, 7.112, 6.726], [0.501, 0.171, 3.258], [10.13, 7.726, 0.694], [3.239, 6.493, 6.771], [5.289, 1.144, 7.046], [3.673, 10.363, 10.754], [11.236, 0.238, 6.54], [2.294, 0.719, 8.889]], "O": [[6.122, 9.361, 4.457], [6.342, 7.895, 10.436], [9.891, 7.393, 3.761], [7.469, 6.832, 1.107], [11.034, 4.621, 0.669], [5.491, 1.126, 10.435], [3.027, 3.539, 1.444], [0.887, 0.789, 0.452], [9.109, 9.506, 9.91], [2.849, 0.59, 5.197], [5.198, 6.316, 4.165], [10.879, 5.699, 6.612], [5.607, 4.385, 6.427], [0.577, 9.933, 0.957], [1.622, 4.111, 11.129], [4.386, 9.304, 1.51], [5.356, 3.722, 11.835], [0.251, 8.846, 6.693], [0.541, 9.144, 9.678], [11.339, 11.756, 9.663], [7.763, 4.512, 9.23], [0.592, 3.152, 2.888], [8.26, 0.343, 8.681], [6.586, 2.677, 2.375], [7.92, 9.508, 2.121], [7.487, 11.888, 0.354], [3.884, 0.89, 1.089], [4.824, 6.433, 0.946], [7.001, 0.412, 4.569], [10.433, 11.648, 1.181], [0.291, 9.096, 3.801], [8.735, 9.729, 6.968], [3.406, 3.801, 8.975], [9.747, 1.92, 3.104], [5.141, 9.914, 7.298], [9.571, 2.117, 11.281], [1.807, 7.299, 0.591], [0.728, 5.45, 8.757], [8.229, 2.519, 6.545], [7.702, 4.967, 4.774], [8.228, 4.423, 0.154], [4.069, 3.202, 4.151], [3.094, 9.74, 4.595], [9.351, 10.649, 4.29], [10.672, 3.622, 8.368]]}}, "run_times": ["melt and quench on the learned potential PET-MAD-S 1.6 (with VASP's single points, to correct its pressure), 6 runs (97 to 104 atoms): 5,110 to 9,620 s each on 4 vCPUs (AMD EPYC, Intel Xeon).", "r²SCAN+rVV10 relaxation in VASP, 6 runs (97 to 104 atoms): 504 to 3,760 s each on 16 vCPUs (AMD EPYC, Intel Xeon).", "r²SCAN response to a field in VASP, 4 runs (97 to 99 atoms): 2,138 to 5,522 s each on 16 vCPUs (AMD EPYC, Intel Xeon).", "r²SCAN+rVV10 force constants in VASP, 4 runs (97 to 99 atoms): 1,301 to 1,868 s each on 16 vCPUs (AMD EPYC, Intel Xeon).", "r²SCAN+rVV10 elastic constants in VASP, 6 runs (97 to 104 atoms): 2,280 to 5,053 s each on 16 vCPUs (AMD EPYC, Intel Xeon).", "HSE06 levels in VASP, 4 runs (97 to 99 atoms): 512 to 591 s each on 16 vCPUs (AMD EPYC, Intel Xeon).", "r²SCAN optical spectrum in VASP, 4 runs (97 to 99 atoms): 1,578 to 2,293 s each on 16 vCPUs (AMD EPYC).", "r²SCAN response to a field in VASP (again, by damped steps, as the Born charges had missed their sum rule) (97 atoms): 8,061 s on 16 vCPUs (AMD EPYC)."]}